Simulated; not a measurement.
{"material": "amorphous Sc₀.₉Si₀.₁O₁.₅₅ on 4H-SiC", "family": "amorphous insulators on GaN and silicon carbide", "design": {"channel": "4H-SiC", "host": "Sc", "guest": "Si", "share": 0.1, "nitrogen": 0}, "what": "one cell of amorphous Sc₀.₉Si₀.₁O₁.₅₅", "formula": "Sc38O65Si4", "method": "Quenched from the melt with the learned potential PET-MAD, which also gave the vibrations, and relaxed with its cell in r²SCAN (our DFT code). The gap with vibrations is from one snapshot, so its difference from the gap at rest is noisy. A gap is at Γ. It passes over one filled level for every 20 anions, and up to as many empty ones that are spread over fewer than ten atoms. Our DFT code is version 0.2.0, and VASP is version 6.6.1, in our patched build r10. PET-MAD gives forces in two ways, as the gradient of its energy and by a quicker direct prediction, which needn't agree with it. This cell was quenched with the gradient, and the glasses in the method's own check against measurements with the direct forces. The optical permittivity is from r²SCAN in VASP.", "check_against_measurements": {"summary": "Barriers for holes were compared with 18 photoemission values from three groups, mostly of simple oxides on GaN. A change of insulator within one group's values was 0.63 eV off, against 1.03 eV for predicting no change, but among the metal oxides alone it was hardly better than predicting no change. Barriers for electrons failed the same check (1.6 eV off, no better than no change), and oxynitrides, the interface's own dipole and the other properties are unchecked.", "properties": {"barrier for holes": {"bar": "missed, with an error in a change of 0.63 eV, where 0.5 was allowed and predicting no change gives 1.03", "least_change_taken_as_resolved": "0.65 eV"}}, "failed": {"barrier for electrons": "an error in a change of 1.63 eV, against a bar of 0.50 and 1.60 for predicting no change"}}, "known_limit": "Against 12 measured cases on GaN and SiC, ten of this method's conduction edges were within about 0.8 eV, as often high as low. MgO's was about 3 eV too low, and that of an oxide of Al and Ti 1.5 eV too high. So a change in the barrier for electrons between insulators was no better than predicting none.", "caveats": ["By our own rule, a cell is partly crystallised if its cations' strongest Bragg peak is over half a perfect crystal's. Glassy ones have 0.15 to 0.4 of it, and some lie between.", "The hybrid's gaps of these glasses can miss those of real films by about 2 eV either way. Silica's is 9.9 eV against a measured 8.9 (Afanas'ev and Stesmans, 2000), and MgO's barriers on GaN are 2.3 eV for holes and 0.1 for electrons, against a measured 1.2 and 2.8 (Supardan and colleagues, 2019)."], "quench_ps": 14.1, "partly_crystallised": false, "density_g_cm3": 3.569, "optical_permittivity_zz": 3.959, "gap_ev": {"r2scan": 4.158, "hse06": 5.385, "dielectric_dependent_pbe0": 6.18, "dielectric_dependent_pbe0_with_vibrations": 6.154}, "cations": {"Sc": {"anions_around": 5.974, "median_bond_angstrom": 2.111}, "Si": {"anions_around": 4.0, "median_bond_angstrom": 1.647}}, "largest_force_left_ev_angstrom": 0.016, "structure_from_learned_potential": {"lattice_angstrom": [[11.028, 0.0, 0.0], [0.0, 11.028, 0.0], [0.0, 0.0, 11.028]], "sites_fractional": [["Sc", 0.5284, 0.5811, 0.3487], ["O", 0.0119, 0.8236, 0.179], ["O", 0.8715, 0.1913, 0.8975], ["Sc", 0.2214, 0.7993, 0.8012], ["Si", 0.2075, 0.019, 0.0212], ["O", 0.0648, 0.1125, 0.7817], ["O", 0.6252, 0.9153, 0.035], ["Sc", 0.6689, 0.7934, 0.3975], ["O", 0.42, 0.984, 0.5618], ["O", 0.6263, 0.2672, 0.8487], ["O", 0.269, 0.2633, 0.2589], ["O", 0.9662, 0.9314, 0.6633], ["O", 0.2142, 0.4594, 0.1375], ["O", 0.5267, 0.5699, 0.1631], ["Sc", 0.7389, 0.0059, 0.1688], ["Sc", 0.6916, 0.8018, 0.8619], ["Sc", 0.4116, 0.6045, 0.8725], ["O", 0.35, 0.5225, 0.3571], ["Sc", 0.1669, 0.5569, 0.3034], ["Sc", 0.4931, 0.3437, 0.5301], ["O", 0.3201, 0.9471, 0.7981], ["Sc", 0.0178, 0.4658, 0.6136], ["Sc", 0.6992, 0.1074, 0.9151], ["Sc", 0.8646, 0.3017, 0.0423], ["O", 0.1894, 0.0854, 0.5658], ["O", 0.8879, 0.0505, 0.2764], ["O", 0.7289, 0.1773, 0.0915], ["Sc", 0.3765, 0.4043, 0.2155], ["O", 0.8512, 0.4589, 0.5029], ["O", 0.6156, 0.2158, 0.5561], ["O", 0.5561, 0.8714, 0.7703], ["O", 0.5103, 0.0898, 0.9289], ["Sc", 0.324, 0.0805, 0.6757], ["Sc", 0.9452, 0.9888, 0.8602], ["O", 0.0372, 0.8309, 0.4116], ["Sc", 0.7481, 0.6006, 0.5889], ["O", 0.4978, 0.3177, 0.103], ["O", 0.498, 0.7335, 0.9649], ["O", 0.5122, 0.7818, 0.2906], ["Sc", 0.4429, 0.2463, 0.9338], ["Sc", 0.543, 0.0808, 0.4636], ["O", 0.8884, 0.7935, 0.8702], ["Sc", 0.8333, 0.467, 0.3199], ["Sc", 0.1485, 0.2543, 0.1228], ["Sc", 0.133, 0.5081, 0.961], ["Sc", 0.0021, 0.7762, 0.5814], ["O", 0.7636, 0.8263, 0.2317], ["Sc", 0.3336, 0.8276, 0.3268], ["O", 0.7288, 0.6124, 0.3391], ["O", 0.3747, 0.6984, 0.7258], ["Sc", 0.7856, 0.2838, 0.5545], ["Sc", 0.0619, 0.9655, 0.2866], ["Sc", 0.9119, 0.7355, 0.3214], ["O", 0.7524, 0.407, 0.1575], ["Sc", 0.4821, 0.8199, 0.614], ["O", 0.838, 0.1034, 0.5477], ["O", 0.245, 0.6723, 0.9366], ["O", 0.2433, 0.9839, 0.3281], ["O", 0.1514, 0.7211, 0.6623], ["O", 0.9239, 0.6217, 0.6558], ["O", 0.6069, 0.0925, 0.2896], ["O", 0.0485, 0.3398, 0.9914], ["O", 0.0449, 0.1598, 0.398], ["O", 0.7192, 0.6571, 0.7601], ["O", 0.2985, 0.4383, 0.8672], ["O", 0.3956, 0.2077, 0.4768], ["O", 0.7336, 0.673, 0.0273], ["O", 0.554, 0.4816, 0.8821], ["O", 0.373, 0.456, 0.6339], ["Sc", 0.6312, 0.2634, 0.226], ["O", 0.5818, 0.671, 0.5167], ["O", 0.3466, 0.7551, 0.4855], ["Sc", 0.8908, 0.6093, 0.8402], ["Si", 0.925, 0.1877, 0.314], ["O", 0.9729, 0.2698, 0.1994], ["O", 0.5564, 0.392, 0.3601], ["O", 0.2628, 0.1541, 0.9852], ["Si", 0.2981, 0.3724, 0.7323], ["O", 0.3079, 0.9156, 0.0611], ["O", 0.7627, 0.9849, 0.7931], ["O", 0.7821, 0.4422, 0.902], ["O", 0.1328, 0.5408, 0.4883], ["O", 0.378, 0.2484, 0.7505], ["O", 0.2279, 0.7144, 0.2334], ["O", 0.8233, 0.7752, 0.501], ["Sc", 0.0195, 0.2806, 0.8157], ["Sc", 0.2803, 0.6173, 0.5719], ["O", 0.1184, 0.9196, 0.9414], ["O", 0.0274, 0.4853, 0.8085], ["Si", 0.6639, 0.4051, 0.8141], ["O", 0.8566, 0.9696, 0.0263], ["Sc", 0.4575, 0.9187, 0.9252], ["O", 0.0173, 0.6454, 0.0085], ["Sc", 0.6496, 0.5074, 0.0469], ["Sc", 0.1593, 0.7653, 0.0739], ["Sc", 0.8827, 0.7898, 0.0535], ["Sc", 0.5907, 0.7561, 0.1229], ["O", 0.9435, 0.2914, 0.6474], ["O", 0.9782, 0.5709, 0.2845], ["O", 0.678, 0.4245, 0.6683], ["O", 0.1647, 0.3447, 0.6843], ["Sc", 0.2418, 0.1481, 0.402], ["O", 0.1164, 0.0652, 0.1304], ["O", 0.8106, 0.2699, 0.3619], ["Sc", 0.0171, 0.1106, 0.6037], ["Sc", 0.7844, 0.9529, 0.6146], ["O", 0.6319, 0.924, 0.5134]]}, "structure_after_r2scan": {"lattice_angstrom": [[11.133, -0.139, 0.189], [-0.139, 10.907, -0.082], [0.189, -0.082, 10.967]], "sites_fractional": [["Sc", 0.4979, 0.5907, 0.3652], ["O", 0.0151, 0.8245, 0.18], ["O", 0.8688, 0.1939, 0.8982], ["Sc", 0.2228, 0.806, 0.804], ["Si", 0.2051, 0.0254, 0.014], ["O", 0.0645, 0.116, 0.7809], ["O", 0.6275, 0.9173, 0.0331], ["Sc", 0.6748, 0.7898, 0.399], ["O", 0.4044, 0.9515, 0.5224], ["O", 0.6246, 0.2638, 0.8428], ["O", 0.2739, 0.2632, 0.2477], ["O", 0.9621, 0.936, 0.666], ["O", 0.2128, 0.4635, 0.1328], ["O", 0.5235, 0.573, 0.1753], ["Sc", 0.7433, 0.006, 0.1698], ["Sc", 0.6928, 0.8002, 0.8655], ["Sc", 0.4081, 0.6038, 0.8734], ["O", 0.3388, 0.5062, 0.3507], ["Sc", 0.1699, 0.564, 0.3058], ["Sc", 0.5024, 0.3369, 0.5398], ["O", 0.3333, 0.948, 0.7807], ["Sc", 0.0127, 0.4638, 0.612], ["Sc", 0.697, 0.1091, 0.9185], ["Sc", 0.8649, 0.3036, 0.0463], ["O", 0.1872, 0.081, 0.5583], ["O", 0.8903, 0.0493, 0.2776], ["O", 0.7299, 0.1788, 0.0951], ["Sc", 0.374, 0.4115, 0.2004], ["O", 0.854, 0.4534, 0.5055], ["O", 0.6165, 0.2026, 0.5564], ["O", 0.561, 0.8653, 0.767], ["O", 0.5097, 0.0904, 0.9372], ["Sc", 0.328, 0.0761, 0.6496], ["Sc", 0.9442, 0.9897, 0.8601], ["O", 0.0412, 0.8331, 0.4137], ["Sc", 0.751, 0.5995, 0.5844], ["O", 0.5097, 0.3276, 0.0975], ["O", 0.4928, 0.7339, 0.9691], ["O", 0.5143, 0.7903, 0.3001], ["Sc", 0.4444, 0.2467, 0.9282], ["Sc", 0.5442, 0.0699, 0.4561], ["O", 0.887, 0.7929, 0.8706], ["Sc", 0.8401, 0.4659, 0.3219], ["Sc", 0.1476, 0.2611, 0.1193], ["Sc", 0.1272, 0.5139, 0.9593], ["Sc", 0.0019, 0.7804, 0.5846], ["O", 0.7652, 0.8245, 0.2303], ["Sc", 0.3394, 0.8425, 0.3557], ["O", 0.7521, 0.6176, 0.3544], ["O", 0.371, 0.6956, 0.728], ["Sc", 0.7852, 0.2771, 0.5566], ["Sc", 0.064, 0.9699, 0.2882], ["Sc", 0.9153, 0.7351, 0.3237], ["O", 0.7521, 0.4115, 0.1611], ["Sc", 0.4841, 0.8101, 0.6141], ["O", 0.8418, 0.1, 0.545], ["O", 0.2436, 0.6745, 0.9394], ["O", 0.2426, 0.9911, 0.322], ["O", 0.154, 0.7345, 0.6609], ["O", 0.9239, 0.622, 0.6544], ["O", 0.6059, 0.0936, 0.287], ["O", 0.0463, 0.3425, 0.9912], ["O", 0.0463, 0.1668, 0.3958], ["O", 0.7192, 0.6532, 0.7604], ["O", 0.2937, 0.4376, 0.8646], ["O", 0.397, 0.1933, 0.4873], ["O", 0.7268, 0.6727, 0.0278], ["O", 0.5476, 0.4777, 0.8848], ["O", 0.3756, 0.4525, 0.6316], ["Sc", 0.6283, 0.2687, 0.2299], ["O", 0.5862, 0.67, 0.5212], ["O", 0.3636, 0.7117, 0.4761], ["Sc", 0.8864, 0.6081, 0.8398], ["Si", 0.9259, 0.1886, 0.3159], ["O", 0.9728, 0.2745, 0.2012], ["O", 0.5571, 0.3965, 0.3729], ["O", 0.2631, 0.1617, 0.9795], ["Si", 0.2968, 0.3674, 0.7302], ["O", 0.3031, 0.9213, 0.0482], ["O", 0.7624, 0.9829, 0.7997], ["O", 0.7752, 0.4431, 0.8992], ["O", 0.1303, 0.5415, 0.4903], ["O", 0.3759, 0.2438, 0.745], ["O", 0.2375, 0.7262, 0.2423], ["O", 0.8246, 0.7838, 0.5093], ["Sc", 0.0172, 0.2835, 0.8154], ["Sc", 0.2717, 0.6074, 0.5849], ["O", 0.1191, 0.9251, 0.9331], ["O", 0.025, 0.4875, 0.8063], ["Si", 0.6592, 0.4058, 0.8127], ["O", 0.8625, 0.9696, 0.0307], ["Sc", 0.4584, 0.9186, 0.921], ["O", 0.013, 0.6476, 0.0087], ["Sc", 0.6419, 0.5014, 0.0531], ["Sc", 0.1682, 0.7708, 0.0834], ["Sc", 0.8847, 0.7874, 0.0559], ["Sc", 0.5858, 0.7582, 0.1253], ["O", 0.9406, 0.2891, 0.6493], ["O", 0.986, 0.5721, 0.2856], ["O", 0.6697, 0.4214, 0.6648], ["O", 0.1651, 0.3447, 0.6796], ["Sc", 0.2442, 0.1571, 0.3957], ["O", 0.1155, 0.069, 0.1275], ["O", 0.8092, 0.2669, 0.3635], ["Sc", 0.017, 0.1117, 0.6031], ["Sc", 0.7815, 0.9507, 0.6176], ["O", 0.6315, 0.9234, 0.5175]]}, "run_times": ["r²SCAN and HSE06 on the channel's crystal in our DFT code (8 atoms): 8 s on 16 vCPUs (Intel Xeon).", "melt and quench of the insulator on the channel with PET-MAD, 10 runs (282 atoms): 779 to 1,860 s each on 16 vCPUs (AMD EPYC, Intel Xeon).", "r²SCAN relaxation of the stack in our DFT code, 10 runs (378 atoms): 153 to 546 s each on 16 vCPUs (AMD EPYC, Intel Xeon).", "melt, quench and vibrations of the glass with PET-MAD, on its energy's gradient, 6 runs (107 atoms): 3,267 to 3,553 s each on 4 vCPUs (AMD EPYC).", "r²SCAN relaxation of the glass in our DFT code, 6 runs (107 atoms): 120 to 359 s each on 16 vCPUs (AMD EPYC, Intel Xeon).", "levels of the glass in our DFT code, once with HSE06 and twice with dielectric-dependent PBE0, 6 runs (107 atoms): 250 to 1,252 s each on 16 vCPUs (AMD EPYC, Intel Xeon)."]}